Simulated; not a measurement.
{"formula": "ScCr6Ge6", "space_group": "Amm2", "property": "relaxed structure and formation energy", "method": {"name": "r²SCAN", "program": "dft", "known_error": "On magnetic metals in our tests, it missed measured formation enthalpies by 0.08 eV per atom and volumes by 2% on average."}, "notes": ["A learned potential took the relaxation's first steps, and DFT finished it. No distortion of lower symmetry was looked for, except any that an order of spins or orbitals brings, so the crystal may be unstable against one.", "The hull is built from a list of measured and predicted phases of these elements, in the same method. Most of those were relaxed by a learned potential and then loosely by DFT, which in a few left the potential's cell as it was.", "In our tests the cohesive energies of 22 transition metals missed by 0.4 eV per atom on average, and a compound carries its elements' errors in proportion.", "The states at the Fermi level are averaged over about 0.1 eV.", "A label such as Cr1 counts that element's sites, in the structure's order.", "r²SCAN puts the magnetic metals Cr, Fe and Co too low in energy beside many of their compounds, so one that has been made can seem unstable, most of all where that element is among its competing phases. In our tests, the formation energies of CoSb, Co₂P, Zr₂Co, HfCo₂, FeGe, FeSi and Cr₃Si lay about 0.1 to 0.2 eV per atom above measured ones, but those of Pt's alloys with Cr or Fe (CrPt₃, FePt, FePt₃ and Fe₃Pt) lay about as far below.", "r²SCAN can give a metal moments that are too large, or that the real one lacks, and can choose the wrong order.", "r²SCAN's large moments on Cr made several metals' volumes over 5% too large in our tests."], "caution": "Some of these results are doubtful; see the notes after them.", "values": {"formation_energy_eV_per_atom": -0.168, "energy_above_hull_meV_per_atom": 0, "cohesive_energy_eV_per_atom": 3.88, "band_gap_eV": 0.0, "states_at_fermi_level_per_eV_per_atom": 0.28, "unenhanced_sommerfeld_coefficient_mJ_per_K2_per_mol_of_atoms": 0.67, "density_g_per_cm3": 6.66, "volume_Å3_per_atom": 15.21, "magnetic_order": "antiferromagnetic", "kind_of_order_is_decided_in_this_method": true, "net_moment_μB_per_formula_unit": 0.0, "dimensions_of_bonding": 3, "is_polar": true, "nearest_neighbours_Å": {"Cr–Cr": 2.52, "Cr–Ge": 2.54, "Ge–Ge": 2.61, "Sc–Ge": 2.82}, "neighbours": {"Sc": "8 Ge at 2.82 to 3.14 Å and 12 Cr at 3.24 to 3.41 Å", "Cr1": "4 Cr (2 at 2.52 and 2 at 2.79 Å), 6 Ge (4 at 2.56 and 2 at 2.70 Å) and 1 Sc at 3.24 Å", "Cr2": "4 Cr (1 at 2.52, 2 at 2.60 and 1 at 2.79 Å), 6 Ge at 2.54 to 2.79 Å and 2 Sc at 3.33 and 3.37 Å [distorted icosahedron]", "Ge1": "1 Ge at 2.61 Å, 6 Cr (2 at 2.70, 2 at 2.74 and 2 at 2.79 Å) and 1 Sc at 2.82 Å", "Ge2": "6 Cr (2 at 2.54, 2 at 2.56 and 2 at 2.59 Å), 3 Sc (1 at 2.95, 1 at 3.03 and 1 at 3.14 Å) and 3 Ge (1 at 2.97 and 2 at 3.08 Å)", "Ge3": "6 Cr (2 at 2.55, 2 at 2.56 and 2 at 2.58 Å) and 3 Ge (2 at 3.04 and 1 at 3.05 Å)"}, "lowest_mixture_of_other_formulas": [{"formula": "Cr5Ge3", "space_group": "I4/mcm", "share_of_atoms": 0.492, "formation_energy_eV_per_atom": -0.012, "structure_is_from": "the Materials Project"}, {"formula": "Sc2Cr4Ge5", "space_group": "Ibam", "share_of_atoms": 0.423, "formation_energy_eV_per_atom": -0.365, "structure_is_by_analogy": true}, {"formula": "Ge", "share_of_atoms": 0.085}], "energy_above_that_mixture_meV_per_atom": -7}, "structure": {"cell": {"a": 8.24, "b": 9.247, "c": 5.19}, "sites": [["Sc", "2a", 0, 0, 0], ["Cr", "4c", 0.2519, 0, 0.4783], ["Cr", "8f", 0.2491, 0.2434, 0.261], ["Ge", "4c", 0.3419, 0, 0.9791], ["Ge", "4d", 0, 0.1608, 0.5093], ["Ge", "4e", 0.5, 0.1647, 0.5137]], "relaxed_in": "r²SCAN", "before_relaxation": {"source": "a calculated one from the Materials Project", "space_group": "P6/mmm", "cell": {"a": 5.053, "c": 8.305}, "sites": [["Sc", "1a", 0, 0, 0], ["Cr", "6i", 0.5, 0, 0.2486], ["Ge", "2c", "1/3", "2/3", 0], ["Ge", "2d", "1/3", "2/3", 0.5], ["Ge", "2e", 0, 0, 0.3427]]}}, "notes_on_the_results": {"notes": ["The crystal's relaxation began in space group P6/mmm with 13 atoms in the primitive cell, and didn't keep that symmetry.", "The formation energy is relative to hcp Sc (ferromagnetic in r²SCAN, unlike the real metal; the moments lower it by about 40 meV per atom), antiferromagnetic bcc Cr and diamond Ge.", "No other structure of this formula was found to lie lower.", "A non-collinear magnetic order, of which none was calculated, is likely to be lower."]}, "run_times": {"relaxation_and_ground_state": ["r²SCAN single point, 15 runs (13 atoms): from 9 s (320 k-points, light settings) to 4.4 min (320 k-points, spin-polarised, light settings) on 4 vCPUs (AMD EPYC), summing to 21 min.", "r²SCAN single point, 26 runs: from 10 s (26 atoms, 192 k-points, spin-polarised, light settings) to 3.0 min (13 atoms, 320 k-points, spin-polarised, light settings) on 16 vCPUs (AMD EPYC), summing to 24 min.", "r²SCAN relaxation, 12 runs: from 17 s (13 atoms, 320 k-points, 5 steps) to 16 min (13 atoms, 320 k-points, spin-polarised, 10 steps) on 16 vCPUs (AMD EPYC), summing to 44 min.", "r²SCAN relaxation, with its SCF unconverged (13 atoms, 320 k-points, spin-polarised, 2 steps): 2.1 min on 16 vCPUs (AMD EPYC).", "r²SCAN single point with band energies (26 atoms, 224 k-points, bands at 135 k-points, spin-polarised): 4.5 min on 16 vCPUs (AMD EPYC).", "Together these used 21 vCPU-hours."]}}